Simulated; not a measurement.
{"formula": "Nd(ClO4)3", "space_group": "P6_3/m", "property": "surface energy and band edges", "of": {"face": "(1 0 -1 0)", "termination": "half a plane of O, with half a plane of O at 0.34 Å and Cl at 0.96 Å beneath it as cut"}, "method": {"name": "r²SCAN on a slab, with HSE06 for the band edges that are marked so", "program": "our DFT code", "known_error": "In our tests on ten faces, ionisation energies were on average 0.4 eV off in HSE06 and 0.8 in r²SCAN, and up to 1.1 and 1.7 too low (MgO), and seven faces' affinities 0.3 and 0.4 eV off on average, and up to 0.9 and 1.2; the surface energy is untested."}, "notes": ["The band edges are the crystal's own, and leave out the face's states in the gap.", "The cut isn't flat, but goes round some atoms.", "The cut breaks 3.7 Nd–O (2.52 Å) bonds per nm², for the two new faces together.", "The band edges leave out the 4f levels of Nd, which may really lie in the gap and set the ionisation energy or the affinity.", "The slab is bare and stoichiometric. A learned potential (PET-OMat) chose its cut and starting positions, from which r²SCAN relaxed it, with its middle held. A reconstruction may have been missed.", "The remaining notes are on the crystal's structure and ground state.", "Nd is calculated as trivalent, with its 4f electrons held in the core, so their moment and levels are left out. Its PAW file is pslibrary's, regenerated with an added f projector that was set by agreement with VASP.", "The gap in r²SCAN is usually too narrow, but the 4f levels that are left out, above all Pr's and Tb's, can really lie inside a wide gap, and make the real one narrower still."], "caution": "The crystal's structure or ground state is in some doubt; see the notes after the results.", "structure": {"cell": {"a": 9.337, "c": 5.843}, "sites": [["Nd", "2c", "1/3", "2/3", 0.25], ["Cl", "6h", 0.3858, 0.0935, 0.25], ["O", "6h", 0.0253, 0.469, 0.25], ["O", "6h", 0.2122, 0.0165, 0.25], ["O", "12i", 0.1992, 0.7447, 0.5495]], "relaxed_in": "r²SCAN", "starting_structure": "a measured one from the Crystallography Open Database", "slab": {"atoms": 96, "thickness_A": 24.3, "surface_cell": {"a": 5.84, "b": 9.34, "gamma": 90.0}}}, "values": {"surface_energy_J_per_m2": 0.16, "ionisation_energy_eV": 9.29, "electron_affinity_eV": 3.53, "ionisation_energy_hse06_eV": 10.22, "electron_affinity_hse06_eV": 3.21, "gap_at_face_eV": 5.08, "filled_surface_states_above_valence_top_eV": 0.44, "empty_surface_states_below_conduction_bottom_eV": 0.24, "tensile_surface_stress_averaged_over_directions_N_per_m": 0.5, "outer_atoms_move_out_from_slab_middle_A": {"O": 0.0}}, "ground_state": {"method": "r²SCAN", "program": "our DFT code", "energy_above_hull_meV_per_atom": 106, "magnetic_order_without_4f_moments": "none"}, "notes_on_the_results": {"notes": ["The remaining notes are on the crystal's structure and ground state.", "Learned potentials relaxed some other structures of this formula and put them higher, and DFT didn't calculate them, so one may still be lower."]}, "run_times": {"this_property": ["The learned potential PET-OMat, first guess at the structure, which DFT may not use (32 atoms): 10 s on 4 vCPUs (AMD EPYC).", "The learned potential PET-OMat, screening and relaxations of candidate slabs, 4 runs: from 4.5 min (at most 128 atoms, 1 face) to 13 min (at most 128 atoms, 11 faces) on 16 vCPUs, summing to 30 min.", "Our DFT code, r²SCAN relaxation in a fixed cell, 6 runs (cell with vacuum): from 17 s (64 atoms, 6 k-points, 7 steps) to 2.2 min (96 atoms, 4 k-points, 11 steps) on 16 vCPUs, summing to 5.8 min.", "Our DFT code, r²SCAN single point, 9 runs (cell with vacuum): from 9 s (64 atoms, 6 k-points) to 1.9 min (160 atoms, 6 k-points) on 16 vCPUs, summing to 7.0 min.", "Our DFT code, r²SCAN single point, 3 runs (32 atoms): from 21 s to 38 s (both of those: 36 k-points) on 4 vCPUs (Intel Xeon), summing to 89 s.", "Our DFT code, r²SCAN single point with band energies, 3 runs (cell with vacuum): from 74 s (96 atoms, 12 k-points, bands at 18 k-points) to 6.2 min (160 atoms, 6 k-points, bands at 14 k-points) on 16 vCPUs (Intel Xeon), summing to 12 min.", "Our DFT code, r²SCAN single point with band energies, 2 runs (32 atoms, bands at 1 k-point): 14 s (16 k-points) and 26 s (36 k-points) on 4 vCPUs (Intel Xeon).", "Our DFT code, HSE06 single point with band energies (32 atoms, 16 k-points, bands at 2 k-points): 54 s on 16 vCPUs (AMD EPYC).", "Our DFT code, HSE06 single point, 2 runs (cell with vacuum): 13 min (64 atoms, 6 k-points) and 50 min (96 atoms, 3 k-points) on 16 vCPUs (AMD EPYC).", "Our DFT code, HSE06 single point (96 atoms, 4 k-points, cell with vacuum): 4.6 h on 32 vCPUs (Intel Xeon).", "Together these used 179 vCPU-hours.", "These runs were for 3 cuts of its faces together."]}}